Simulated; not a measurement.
{"formula": "Y2AgGe2", "space_group": "P4/mbm", "property": "relaxed structure and formation energy", "method": {"name": "r²SCAN", "program": "dft", "known_error": "On alloys and other crystals with few anions or none in our tests, it missed measured formation enthalpies by 0.05 eV per atom and volumes by 1.5% on average. Its competing phases and elements may have used any of our builds. Put on one zero, their energies agreed within 0.13 meV per atom in nine of ten, but about one magnetic run in fifty ended in another state."}, "notes": ["A learned potential took the relaxation's first steps, and DFT finished it. No distortion of lower symmetry was looked for, except any that an order of spins or orbitals brings, so the crystal may be unstable against one.", "The hull is built from a list of measured and predicted phases of these elements, in the same method. Most of those were relaxed by a learned potential and then loosely by DFT, which in a few left the potential's cell as it was.", "In our tests the cohesive energies of 22 transition metals missed by 0.4 eV per atom on average, and a compound carries its elements' errors in proportion.", "The states at the Fermi level are averaged over about 0.1 eV.", "The formation energy is relative to hcp Y (ferromagnetic in r²SCAN, unlike the real metal; the moments lower that metal by about 40 meV per Y atom), fcc Ag and diamond Ge.", "Our list of phases has no other structure of this formula, so none was compared."], "values": {"formation_energy_eV_per_atom": -0.776, "energy_above_hull_meV_per_atom": 47, "cohesive_energy_eV_per_atom": 4.55, "band_gap_eV": 0.0, "states_at_fermi_level_per_eV_per_atom": 0.48, "unenhanced_sommerfeld_coefficient_mJ_per_K2_per_mol_of_atoms": 1.14, "density_g_per_cm3": 6.59, "volume_Å3_per_atom": 21.7, "magnetic_order": "none", "dimensions_of_bonding": 3, "is_polar": false, "nearest_neighbours_Å": {"Ge–Ge": 2.52, "Ag–Ge": 2.82, "Y–Ge": 2.92}, "neighbours": {"Y": "6 Ge (2 at 2.92 and 4 at 3.05 Å), 4 Ag at 3.38 Å and 1 Y at 3.57 Å", "Ag": "4 Ge at 2.82 Å and 8 Y at 3.38 Å", "Ge": "1 Ge at 2.52 Å, 2 Ag at 2.82 Å and 6 Y (2 at 2.92 and 4 at 3.05 Å)"}, "lowest_mixture_of_other_formulas": [{"formula": "YAgGe", "space_group": "P-62m", "share_of_atoms": 0.6, "formation_energy_eV_per_atom": -0.72, "structure_is_from": "the Materials Project"}, {"formula": "YGe", "space_group": "Cmcm", "share_of_atoms": 0.4, "formation_energy_eV_per_atom": -0.977, "structure_is_from": "the Materials Project"}], "energy_above_that_mixture_meV_per_atom": 47}, "structure": {"cell": {"a": 7.141, "c": 4.255}, "sites": [["Y", "4g", 0.1766, 0.6766, 0], ["Ag", "2b", 0, 0, 0.5], ["Ge", "4h", 0.3751, 0.8751, 0.5]], "relaxed_in": "r²SCAN", "before_relaxation": {"source": "a calculated one from the Alexandria database", "space_group": "P4/mbm", "cell": {"a": 7.174, "c": 4.269}, "sites": [["Y", "4g", 0.1758, 0.6758, 0], ["Ag", "2b", 0, 0, 0.5], ["Ge", "4h", 0.3742, 0.8742, 0.5]]}}, "notes_on_the_results": {"notes": ["No lower state came from starting with parallel or opposed spins."]}, "run_times": {"relaxation_and_ground_state": ["The learned potential PET-MAD, first guess at the structure, which DFT may not use (10 atoms): 14 s on 4 vCPUs (AMD EPYC).", "r²SCAN single point, 10 runs: from 9 s (10 atoms, 144 k-points, light settings) to 33 s (20 atoms, 72 k-points, spin-polarised, light settings) on 4 vCPUs (AMD EPYC), summing to 3.2 min.", "r²SCAN single point (20 atoms, 72 k-points, spin-polarised, light settings): 19 s on 16 vCPUs (AMD EPYC).", "r²SCAN relaxation (10 atoms, 180 k-points, 5 steps): 8 s on 16 vCPUs (AMD EPYC).", "r²SCAN single point with band energies (10 atoms, 192 k-points, bands at 128 k-points): 10 s on 16 vCPUs (AMD EPYC).", "Together these used 24 vCPU-minutes."]}}